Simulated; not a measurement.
{"title": "Dissociative adsorption, on bare Pt(111): WF₆ dissociates at its bond to F", "sort": "dissociative adsorption", "process": "Steps of this sort occur in chemical vapour and atomic layer deposition. These molecules and this surface are one of many combinations that were calculated for comparison, and need not be a working process.", "equation": "WF₆ → WF₅* + F*", "notation": "A star marks what is bound to the surface.", "surface": "bare Pt(111)", "molecules": ["WF₆, tungsten hexafluoride"], "series": [{"series": "on several surfaces: WF₆ dissociates at its bond to F", "what_changes": "the surface", "here": "bare Pt(111)"}, {"series": "on bare Pt(111): MF₆ dissociates at its bond to F", "what_changes": "the central atom M", "here": "W"}, {"series": "on bare Pt(111): WL₆ dissociates at its bond to L", "what_changes": "the ligand L", "here": "F"}, {"series": "on bare Pt(111): WF₆ loses one F after another, the first as it arrives from the gas", "what_changes": "the number of ligands already lost", "here": 0}], "method": {"slab": "The slab was cut from the bulk crystal, with 4 atomic layers. The lowest 2 are held at the bulk's places. The cell has r²SCAN+rVV10's own lattice constants. For this record DFT relaxed all but the 32 held atoms of the slab's 64 (Pt₆₄), in a periodic cell of 11.10 by 11.10 Å at 120° (1.07 nm²) that is 25 Å high.", "dft": "Plane-wave PAW DFT in our DFT code, with a cutoff of 570 eV (around which the plane waves fade out), a 3×3 mesh of k-points centred on Γ, Gaussian smearing of 0.2 eV and a dipole correction. Each gas is one molecule in a box, at the same cutoff. Structures were converged on r²SCAN+rVV10's own forces, to 0.03 eV/Å unless a doubt says otherwise, by our optimiser, in which a learned potential only chooses the next point. Each energy is then a single point with a search for lower electronic states, magnetic ones included. The values in rev-vdW-DF2 and RPBE are such single points on r²SCAN+rVV10's structures, and not those methods' own minima or saddles. RPBE has no dispersion term, so can put a state that dispersion binds, as it does a large adsorbed molecule, far too high.", "search": "Paths were searched with the potential PET-MAD (PET-MAD-S 1.6, learned from r²SCAN without spin), with D3(BJ) added. From 6 choices of reacting atoms it relaxed 199 poses with the bonds half made, tried to climb from 32 of them to saddles, and drove the bonds from 20 other starts, and found 43 paths, repeats included. The choices were of these sorts: over one Pt atom; with the molecule's W brought to a Pt atom bonded to nine Pt, and its F to a Pt atom bonded to nine Pt; with only the ligand brought to a Pt atom bonded to nine Pt. A second learned potential made 159 further searches for saddles and relaxed 200 poses of the adsorbed gas. 8 of the lowest paths were then tried in DFT. The record gives one that runs downhill from the gas if there is one, and otherwise the lowest, preferring those without side reactions. Each saddle has a negative curvature in DFT, and was followed down on both sides. A lower path, or another reaction altogether, may exist. Any barrier between the gas and the path's start wasn't searched for in DFT.", "zero_point_terms": "They are harmonic, from the vibrations of 8 atoms at and around the reacting bonds, with all the others held. Each is for r²SCAN+rVV10's own states, and needn't suit a method whose value is between others.", "warnings": "The optimiser's points go through the program's interface for dynamics, which can warn of a trajectory's energy whenever the search jumps to an unrelated structure. A real change of electronic state at a given structure shows against its single point, and is then listed as a doubt."}, "known_errors": ["This sort of step missed our check against measurements. Against 10 barriers from the gas to the dissociation of H₂, CH₄ and NH₃ on elemental metals, derived from experiments, r²SCAN+rVV10 was off by 0.34 eV on average (55% of their mean size), and too low in 9. Of 24 differences over 0.3 eV between those cases, r²SCAN+rVV10 had the right sign in 24, and was off by 0.26 eV (35%) on average. Most of the references are for a rigid face, where ours relaxes. That of H₂ on Ru is on the way in from the gas, where ours is a later saddle. No precursor was checked.", "In 97 random steps of this kind, searched with one potential, a second search with twice the tries found a path more than 0.1 eV lower, or one with no barrier, in 16, where barriers averaged 0.9 eV. Three slower ones hadn't ended, and neither search can find a mechanism that wasn't among its routes.", "On our structures, mostly of non-metals, VASP's single points repeated 133 of r²SCAN+rVV10's barriers to 0.008 eV on average (1% of their mean size), and 159 reaction energies to 0.012 eV (1%). A finer k-mesh moved such values by under 0.01 eV on average (under 1%), and by 0.17 eV at most.", "Energies are electronic ones, extrapolated to no smearing, with no zero-point, thermal or entropy terms and no spin–orbit coupling. They hold for this slab and coverage, and the slab's size wasn't varied for this case."], "doubts": ["Some of these results are doubtful; see the notes after them."], "reacting_bonds": {"site_and_mechanism": "with only the ligand brought to a Pt atom bonded to nine Pt", "bonds_to_break": ["W65–F67"], "pairs_that_the_search_drew_together": ["F67–Pt60"]}, "outcome": "One saddle was found on the path.", "values": [{"quantity": "barrier", "definition": "The energy of the saddle less that of the adsorbed complex. The path itself starts 0.62 eV above the latter, and no barrier between those two was calculated.", "eV": {"r²SCAN+rVV10": 0.95, "rev-vdW-DF2": 1.22, "RPBE": 1.81}, "agreement": "The slab's 2 methods with dispersion span 0.27 eV, or 28% of r²SCAN+rVV10's value.", "zero_point_term_to_add_eV": {"r²SCAN+rVV10": -0.02}}, {"quantity": "saddle's energy from the gas", "definition": "The energy of the saddle less that of the reactants apart. It's negative where the saddle lies below the gas's level.", "eV": {"r²SCAN+rVV10": 0.51, "rev-vdW-DF2": 0.97, "RPBE": 2.11}, "agreement": "The slab's 2 methods with dispersion agree on the sign, and span 0.46 eV, or 90% of r²SCAN+rVV10's value. RPBE, without dispersion, has the same sign as r²SCAN+rVV10.", "zero_point_term_to_add_eV": {"r²SCAN+rVV10": -0.01}}, {"quantity": "reverse barrier", "definition": "The energy of the saddle less that of the path's end.", "eV": {"r²SCAN+rVV10": 0.07, "rev-vdW-DF2": 0.13, "RPBE": 0.25}, "agreement": "The slab's 2 methods with dispersion span 0.06 eV.", "zero_point_term_to_add_eV": {"r²SCAN+rVV10": 0.0}}, {"quantity": "largest rise", "definition": "Each method's own largest rise from one state to a later one, between the reactants and the products, among the states that it calculated. In r²SCAN+rVV10 it's from the adsorbed complex to the saddle.", "eV": {"r²SCAN+rVV10": 0.95, "rev-vdW-DF2": 1.22, "RPBE": 2.11}, "agreement": "The slab's 2 methods with dispersion span 0.27 eV, or 28% of r²SCAN+rVV10's value.", "zero_point_term_to_add_eV": {"r²SCAN+rVV10": -0.02}}, {"quantity": "adsorption energy", "definition": "The energy of the adsorbed complex less that of the reactants apart. It's negative where the gas binds, before it reacts. Only places near the reacting sites were searched.", "eV": {"r²SCAN+rVV10": -0.44, "rev-vdW-DF2": -0.25, "RPBE": 0.3}, "agreement": "The slab's 2 methods with dispersion agree on the sign, and span 0.19 eV, or 43% of r²SCAN+rVV10's value. RPBE, without dispersion, has the opposite sign to r²SCAN+rVV10.", "zero_point_term_to_add_eV": {"r²SCAN+rVV10": 0.0}}, {"quantity": "reaction energy", "definition": "The energy of the path's end less that of the reactants apart. It's negative where the step releases energy. The product is the minimum in which this path ends, and may not be the lowest.", "eV": {"r²SCAN+rVV10": 0.44, "rev-vdW-DF2": 0.84, "RPBE": 1.86}, "agreement": "The slab's 2 methods with dispersion agree on the sign, and span 0.40 eV, or 91% of r²SCAN+rVV10's value. RPBE, without dispersion, has the same sign as r²SCAN+rVV10.", "zero_point_term_to_add_eV": {"r²SCAN+rVV10": -0.02}}, {"quantity": "reaction energy to the lowest product found", "definition": "The same equation's energy, to the lowest product of a separate search over sites and conformers, which a learned potential proposed and DFT relaxed. No path to that product was calculated. This case's series take this value. Its route or site, before it relaxed: over one Pt atom. In it W65 is bonded to F70, F68, F69, F71, F67 and Pt56; F66 is bonded to Pt61.", "eV": {"r²SCAN+rVV10": 0.38, "rev-vdW-DF2": 0.77, "RPBE": 1.73}, "agreement": "The slab's 2 methods with dispersion agree on the sign, and span 0.39 eV, or 103% of r²SCAN+rVV10's value. RPBE, without dispersion, has the same sign as r²SCAN+rVV10."}], "rate_constants": {"about": "log₁₀ of rates in s⁻¹ over one saddle at one site, by harmonic transition-state theory. Each takes its method's energies, and r²SCAN+rVV10's quantum vibrations of the atoms that the zero-point terms cover, with those under 50 cm⁻¹ raised to that. The spread is that of the methods with dispersion. It isn't the whole error, since tunnelling, other paths, anharmonic motion and the other atoms' entropy are left out. None is given where a barrier is too low for the theory, or from a molecule that the method binds by under 3kT. They haven't been checked against measurements, and aren't rates of growth or etching.", "tables": [{"of": "From the gas over the saddle. It's for a free site and an ideal gas at 1 Torr, and holds while adsorbed molecules mostly desorb again. None is given where they would mostly fill the site.", "rates": [{"celsius": 100, "log10_per_second": {"r²SCAN+rVV10": -5.9, "rev-vdW-DF2": -12.2, "RPBE": -27.5}, "spread_in_decades": 6.3}, {"celsius": 200, "log10_per_second": {"r²SCAN+rVV10": -4.3, "rev-vdW-DF2": -9.3, "RPBE": -21.4}, "spread_in_decades": 5.0}, {"celsius": 300, "log10_per_second": {"r²SCAN+rVV10": -3.2, "rev-vdW-DF2": -7.3, "RPBE": -17.3}, "spread_in_decades": 4.1}, {"celsius": 400, "log10_per_second": {"r²SCAN+rVV10": -2.5, "rev-vdW-DF2": -5.9, "RPBE": -14.4}, "spread_in_decades": 3.4}]}, {"of": "From the adsorbed complex over the saddle. The molecule can desorb instead, so this doesn't rank gases by how readily they react.", "rates": [{"celsius": 100, "log10_per_second": {"r²SCAN+rVV10": -0.6, "rev-vdW-DF2": -4.2, "RPBE": null}, "spread_in_decades": 3.6}, {"celsius": 200, "log10_per_second": {"r²SCAN+rVV10": 2.1, "rev-vdW-DF2": -0.8, "RPBE": null}, "spread_in_decades": 2.9}, {"celsius": 300, "log10_per_second": {"r²SCAN+rVV10": 3.8, "rev-vdW-DF2": 1.5, "RPBE": null}, "spread_in_decades": 2.3}, {"celsius": 400, "log10_per_second": {"r²SCAN+rVV10": 5.1, "rev-vdW-DF2": 3.0, "RPBE": null}, "spread_in_decades": 2.1}]}, {"of": "Backwards from the path's end over the saddle.", "rates": [{"celsius": 100, "log10_per_second": {"r²SCAN+rVV10": 11.1, "rev-vdW-DF2": 10.3, "RPBE": 8.8}, "spread_in_decades": 0.8}, {"celsius": 200, "log10_per_second": {"r²SCAN+rVV10": 11.3, "rev-vdW-DF2": 10.7, "RPBE": 9.5}, "spread_in_decades": 0.6}, {"celsius": 300, "log10_per_second": {"r²SCAN+rVV10": 11.5, "rev-vdW-DF2": 10.9, "RPBE": 10.0}, "spread_in_decades": 0.6}, {"celsius": 400, "log10_per_second": {"r²SCAN+rVV10": 11.6, "rev-vdW-DF2": 11.1, "RPBE": 10.3}, "spread_in_decades": 0.5}]}]}, "states": {"about": "All of these are r²SCAN+rVV10's, unless a key names another method. An atom's number is its place in the cell, and a bonded neighbour is any atom within about 1.3 times the sum of the covalent radii, which at a saddle can be a mere contact. Energies count from the surface before the step, with any arriving gas far away. An imaginary wavenumber is from DFT's curvature along a direction that the optimiser's model gave, so its size is a lower limit. Where a molecule has no bound empty level, its LUMO is a state of its box. A d band's centre is taken from 10 eV below the Fermi level to 5 eV above. The dipole is the whole cell's, and is positive where its positive end is on top.", "in_order": [{"state": "the surface before the step", "is": "a minimum", "bonded_neighbours_Å": {"Pt60": "9 Pt at 2.77 to 2.79"}, "bader_charges_e": {"Pt60": -0.05}, "work_function_eV": 5.82, "d_band_centres_from_the_fermi_level_eV": {"Pt60": -2.43}, "dipole_e_Å": 0.0}, {"state": "the arriving gas", "is": "a molecule of WF₆", "lengths_Å": {"W65–F67": 1.84}, "bonded_neighbours_Å": {"W65": "F71 1.84, F70 1.84, F69 1.84, F66 1.84, F67 1.84, F68 1.84", "F67": "W65 1.84"}, "bader_charges_e": {"W65": 3.51, "F67": -0.58}, "homo_lumo_gap_eV": {"r²SCAN+rVV10": 5.94}}, {"state": "the adsorbed complex", "is": "a minimum off the path, the lowest that was found with the gas whole, which may lie at another site", "energy_eV": -0.44, "lengths_Å": {"W65–F67": 1.84, "F66–Pt60": 2.92, "F68–Pt59": 2.93}, "bonded_neighbours_Å": {"Pt59": "9 Pt at 2.77 to 2.79", "Pt60": "9 Pt at 2.77 to 2.78", "W65": "F69 1.84, F67 1.84, F71 1.84, F70 1.85, F68 1.85, F66 1.85", "F66": "W65 1.85", "F67": "W65 1.84", "F68": "W65 1.85"}, "bader_charges_e": {"Pt59": -0.02, "Pt60": -0.02, "W65": 3.47, "F66": -0.61, "F67": -0.58, "F68": -0.61, "sum over the atoms from the gas": -0.11}, "work_function_eV": 5.78, "dipole_e_Å": 0.02}, {"state": "the path's start", "is": "a minimum", "energy_eV": 0.18, "lengths_Å": {"W65–F67": 2.03, "F67–Pt60": 2.18}, "other_bonds_since_the_reactants": "Pt55–W65 and Pt56–F68 formed"}, {"state": "the saddle", "is": "a saddle", "energy_eV": 0.51, "lengths_Å": {"W65–F67": 2.93, "F67–Pt60": 1.97}, "imaginary_wavenumber_per_cm": 57, "bonded_neighbours_Å": {"Pt60": "F67 1.97, 9 Pt at 2.78 to 2.83", "W65": "F66 1.85, F71 1.86, F69 1.86, F70 1.88, F68 1.88, Pt55 2.48", "F67": "Pt60 1.97"}, "bader_charges_e": {"Pt60": 0.3, "W65": 3.12, "F67": -0.58, "sum over the atoms from the gas": -0.48}, "work_function_eV": 6.59, "dipole_e_Å": -0.45, "other_bonds_since_the_reactants": "Pt55–W65 formed"}, {"state": "the path's end", "is": "a minimum", "energy_eV": 0.44, "lengths_Å": {"W65–F67": 3.51, "F67–Pt60": 1.95}, "bonded_neighbours_Å": {"Pt60": "F67 1.95, 9 Pt at 2.76 to 2.83", "W65": "F70 1.85, F68 1.85, F71 1.86, F69 1.86, F66 1.87, Pt55 2.47", "F67": "Pt60 1.95"}, "bader_charges_e": {"Pt60": 0.31, "W65": 3.17, "F67": -0.56, "sum over the atoms from the gas": -0.42}, "work_function_eV": 6.67, "dipole_e_Å": -0.5, "other_bonds_since_the_reactants": "Pt55–W65 formed"}]}, "structures": {"about": "Positions in Å of the reacting groups and the atoms that hold them, with the vacuum along +z. The slab is periodic in its plane, so two bonded atoms may be printed a cell apart. The minima and saddles are r²SCAN+rVV10's.", "the path's start": "Pt55 5.55 1.69 12.94; Pt56 4.09 4.08 12.79; Pt60 7.01 4.08 12.79; W65 5.56 2.08 15.50; F66 5.59 3.13 17.03; F67 6.74 3.62 14.90; F68 4.36 3.60 14.92; F69 3.88 1.61 16.10; F70 7.27 1.61 16.04; F71 5.56 0.20 15.41", "the saddle": "Pt55 5.54 1.60 12.99; Pt56 4.12 4.03 12.77; Pt60 6.94 4.04 12.84; W65 5.48 1.55 15.46; F66 5.82 2.20 17.16; F67 6.92 4.02 14.81; F68 4.52 3.16 15.33; F69 3.75 0.91 15.73; F70 7.35 1.50 15.38; F71 5.76 -0.27 15.73", "the path's end": "Pt55 5.52 1.57 13.07; Pt56 4.12 4.01 12.79; Pt60 6.94 4.00 12.85; W65 5.38 1.37 15.53; F66 5.38 1.40 17.39; F67 7.08 4.35 14.77; F68 4.77 3.11 15.65; F69 3.60 0.81 15.56; F70 7.18 1.74 15.67; F71 5.80 -0.44 15.58"}, "notes_on_the_results": {"doubts": ["The path's start lies 0.62 eV above the adsorbed complex. No path up to it was converged, so a higher saddle may lie there. Or a much easier way may start from that complex.", "The program warned of the electronic state or energy of the lowest product (unconfirmed nonmagnetic state).", "The program warned of the electronic state or energy of the surface before the step (unconfirmed nonmagnetic state).", "The program warned of the electronic state or energy of the path's start (unconfirmed nonmagnetic state).", "The program warned of the electronic state or energy of the saddle (unconfirmed nonmagnetic state).", "The program warned of the electronic state or energy of the path's end (unconfirmed nonmagnetic state).", "The program warned of the electronic state or energy of the adsorbed complex (unconfirmed nonmagnetic state)."]}, "run_times": ["search for the step's paths with the learned potential PET-MAD and D3(BJ) (71 atoms): 2,859 s on 16 vCPUs (AMD EPYC).", "first guesses at the step's saddles with the learned potential PET-MAD and D3(BJ) (71 atoms): 445 s on 16 vCPUs (AMD EPYC).", "searches for saddles and their ends with a learned potential, and not DFT, 3 runs (71 atoms): 21 to 53 s each on one shared H100.", "turning groups about their bonds, with no energies: 3 s on 4 vCPUs (AMD EPYC).", "relaxations with a learned potential, and not DFT, 2 runs (71 atoms): 15 to 34 s each on one shared H100.", "checks of the proposed structures with the learned potential PET-MAD and D3(BJ), 2 runs (71 atoms): 15 to 59 s each on 8 vCPUs (Intel Xeon).", "r²SCAN+rVV10 relaxation in our DFT code, with the learned potential PET-MAD choosing the steps, 9 runs (64 to 71 atoms): 84 to 824 s each on 16 vCPUs (AMD EPYC, Intel Xeon).", "r²SCAN+rVV10 single point in our DFT code, with a search for lower electronic states, 12 runs (64 to 71 atoms): 1,506 to 7,258 s each on 16 vCPUs (AMD EPYC, Intel Xeon).", "r²SCAN+rVV10 relaxation of a molecule in our DFT code, with the learned potential PET-MAD choosing the steps (7 atoms): 19 s on 8 vCPUs (AMD EPYC).", "r²SCAN+rVV10 single point of a molecule in our DFT code, with a search for lower electronic states (7 atoms): 31 s on 8 vCPUs (AMD EPYC).", "r²SCAN+rVV10 search for saddles and their ends in our DFT code, with the learned potential PET-MAD choosing the steps (71 atoms): 5,382 s on 16 vCPUs (AMD EPYC).", "search for the lowest product with the learned potential PET-MAD and D3(BJ) (71 atoms): 406 s on 16 vCPUs (AMD EPYC).", "rev-vdW-DF2 single point in our DFT code, with a search for lower electronic states, 2 runs (64 to 71 atoms): 333 to 419 s each on 16 vCPUs (AMD EPYC).", "RPBE single point in our DFT code, with a search for lower electronic states, 2 runs (64 to 71 atoms): 292 to 512 s each on 16 vCPUs (AMD EPYC).", "rev-vdW-DF2 single point of a molecule in our DFT code, with a search for lower electronic states (7 atoms): 14 s on 8 vCPUs (AMD EPYC).", "RPBE single point of a molecule in our DFT code, with a search for lower electronic states (7 atoms): 11 s on 8 vCPUs (AMD EPYC).", "rev-vdW-DF2 single points on 3 structures in our DFT code, with a search for lower electronic states (71 atoms): 1,255 s on 16 vCPUs (AMD EPYC).", "RPBE single points on 3 structures in our DFT code, with a search for lower electronic states (71 atoms): 2,051 s on 16 vCPUs (AMD EPYC).", "r²SCAN+rVV10 force constants by finite differences in our DFT code, 4 runs (64 to 71 atoms): 145 to 6,038 s each on 16 vCPUs (AMD EPYC, Intel Xeon).", "r²SCAN+rVV10 force constants by finite differences in our DFT code (7 atoms): 131 s on 8 vCPUs (AMD EPYC)."]}